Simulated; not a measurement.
{"film": "amorphous In–Zn oxide (In:Zn = 1:3)", "defect": "an oxygen vacancy", "method": "Plane-wave PAW DFT in VASP 6.6.1, with the potentials In_d, Ga_d_GW, Zn, O and H, at 450 eV, in a periodic amorphous cell of about 72 metal atoms, made self-consistent at the one k-point (¼, ¼, ¼). Each run begins with a rough one in PBEsol, which in a charged cell gives a BRMIX warning, as it starts from neutral atoms. Every run is a single point at a structure that r²SCAN relaxed in our DFT code, in a cell that a learned potential had quenched. A defect's structure is a minimum from a search about one site. It needn't be the lowest there, nor its charge the stable one. The cell has one defect for about 100 O, and a uniform background cancels any charge. Its O are matched to the perfect film's by the least movement, which also names any vacant site, and a distance from the defect is from the nearest of that site and its H. r²SCAN and LAK are meta-GGAs, and HSE06 is a screened hybrid. A shift is a core electron's binding energy, as XPS sees it, less its element's mean in the perfect cell. An initial-state shift has no hole, and is that of the depth of r²SCAN's 1s level, for the metals too. A shift with the hole comes from the cost in total energy of taking an electron from one atom's O 1s, In 3d, Ga 2p or Zn 2p shell and out of the cell, while the valence electrons relax, without spin, and the atoms and the other core electrons are held. That cost less the 1s level's depth is set against its mean over eight O, or two atoms of that metal, drawn at random from the perfect cell, and the difference is added to the initial-state shift. A defect's cell is aligned with the perfect one on the levels of the half of the atoms that lie furthest from the defect. The atoms described are any hydroxyl's O, the nearest metal to any H on metal and, where electrons are trapped, the nearby metal or pair of metals whose spheres gain most s electrons in r²SCAN. Beside an H, those must also match the metals that hold the electrons in our DFT code. If that leaves no O or no metal, the most changed one is added, which is that within 4 Å whose 1s level the defect moves most, up or down. In, Ga and Zn count as bonded to O within 2.65, 2.35 and 2.5 Å, and to H within 2.45, 2.2 and 2.25, and H to O within 1.3.", "film's_making": "The film is modelled by 7 cubic, periodic and stoichiometric cells of 153 atoms, with no surface and no hydrogen of their own. A learned potential cooled each from a melt, at 30 K/ps from 1,900 to 700 K, at no pressure. Most compositions were cooled more slowly, but those like this one then tend to crystallise. 3 more of this film's cells were dropped for beginning to crystallise. r²SCAN relaxed the cells to zero pressure, though a cube keeps a shear stress of about 1 GPa, and aged them: it put a vacancy (neutral, and +2) or a proton at each O, or a hydride beside each metal atom, relaxed, undid that and relaxed again, and kept any form that was over 0.04 eV lower with no O–O or metal–metal bond. A wider search can still find lower ones. A sputtered or ALD film isn't made so, and its structure may differ.", "known_errors": "An initial-state shift can have the wrong sign beside a defect: in our first 450 or so defects, r²SCAN's hole added 0.4 to 1.0 eV at a hydroxyl, and took 0.3 to 1.0 eV from a metal with trapped electrons, 0.2 ± 0.1 from a hydride's metal and 0.1 ± 0.2 from an O beside a vacancy. Beside a charged defect that was alone, with no free carriers, the shifts would be roughly 0.2 eV higher for each positive charge and lower for each negative one, which can be 100% of them, and that isn't added. The few drawn atoms leave the zero of the shifts with a hole unsure by about 0.04 eV, or 8% of a shift of 0.5 eV. In five defects' cells, a cutoff of 600 eV or four k-points moved r²SCAN's shifts by at most 0.01 eV, or 2% of their mean size. Between gases, such shifts were within about 5% of those of PySCF with all electrons, though each metal had only two or three gases. No larger cell was tried, and no second code has repeated a film.", "lab_check": "Against hydroxyls' measured O 1s shifts in eight crystalline hydroxides and oxyhydroxides, r²SCAN's were 14% (0.16 eV) off on average, mostly too small, which passes our bar of 25%. LAK's and HSE06's were 12% off. In amorphous InGaZnO₄, ZnGa₂O₄ and ZnAl₂O₄, seven separations of O 1s from a metal's line, less the same in that metal's own oxide, were 92% (0.23 eV) off in r²SCAN, which misses that bar, though the sources themselves scatter by 0.1 to 0.3 eV. The shifts of metal–metal bonds in GaSe and InSe had the right sign and were 33% too small, but are too few for a test. No shift at a vacancy or a hydride was checked.", "series": "XPS shifts: oxygen vacancies in amorphous In–Zn oxide (In:Zn = 1:3)", "cell": {"name": "cell 5, site 112, from a later search", "atoms_with_no_defect": "In18 Zn54 O81", "side_Å": 12.4, "film's_density_g/cm³": 6.03}, "charge": "+2", "metals_about_the_vacant_site_in_the_perfect_film": "Zn4", "atoms_within_4_Å_of_the_defect_or_described_below,_by_their_numbers_in_this_cell,_xyz_in_Å": "the vacant site: 0.00 0.00 0.00; Zn 41: 1.55 0.23 1.16; Zn 22: -0.63 1.92 0.38; O 105: 1.25 1.77 0.06; O 120: 0.96 -1.60 1.13; O 127: -1.71 1.20 -1.20; Zn 21: -0.42 0.45 -2.37; Zn 30: 1.11 -2.61 -0.65; Zn 20: -0.65 -2.51 1.39; O 116: -1.35 1.58 2.24; O 93: 2.47 -1.45 -1.42; Zn 34: 2.21 1.83 -1.67; O 131: -1.10 -3.15 -0.46; O 86: 1.32 0.72 -3.02; O 99: -1.19 -1.23 -2.93; O 94: 1.54 0.31 3.14; Zn 54: -2.38 -2.23 -1.61; In 5: -2.80 0.08 2.42; O 78: -2.21 -1.86 2.35; Zn 27: -3.62 0.68 -0.77; O 79: 3.59 0.18 1.33; O 112: -1.73 3.53 0.19; Zn 68: 1.79 -1.83 3.00", "about_this_form": ["The perfect film here is a lower form of the cell, to which the search for this defect led, though the drawn atoms are the first form's."], "atoms": [{"line": "O 1s of atom 127", "is": "the most changed O within 4 Å", "neighbours_(and_how_many_O_each_metal_has)": "Zn at 1.90 Å (3 O), Zn at 2.01 Å (4 O), Zn at 2.02 Å (4 O), Zn at 2.04 Å (4 O)", "from_the_defect_Å": 2.41, "in_the_perfect_film": "Zn at 1.92 Å (4 O), Zn at 1.94 Å (4 O), Zn at 1.96 Å (4 O), Zn at 2.25 Å (5 O)", "moved_from_there_Å": 0.25, "initial-state_shift_in_r²SCAN_eV": 0.33, "of_which_the_change_from_the_perfect_film_eV": 0.81, "shift_with_the_hole_eV": {"r²SCAN": 0.34, "LAK": 0.35, "HSE06": 0.36}}, {"line": "Zn 2p of atom 21", "is": "the most changed metal within 4 Å", "neighbours": "O at 1.88, 1.90 and 1.93 Å; nearest metal Zn at 2.95 Å", "from_the_defect_Å": 2.45, "in_the_perfect_film": "O at 1.96, 1.96, 1.97 and 2.04 Å; nearest metal Zn at 2.86 Å", "moved_from_there_Å": 0.45, "initial-state_shift_in_r²SCAN_eV": 0.7, "of_which_the_change_from_the_perfect_film_eV": 0.85, "shift_with_the_hole_eV": {"r²SCAN": 0.63, "LAK": 0.62, "HSE06": 0.7}}], "other_atoms_within_4_Å": {"columns": "the atom (and its neighbours), its distance from the defect in Å, its initial-state shift in r²SCAN, and the change in that from the perfect film, in eV", "rows": ["Zn 41 (4 O) 1.95 -0.11 -0.04", "Zn 22 (4 O, was 5 O) 2.05 0.19 0.17", "O 105 (Zn3, was Zn4) 2.17 0.22 0.35", "O 120 (Zn4, was Zn5) 2.19 -0.01 0.25", "Zn 30 (5 O) 2.90 -0.42 -0.36", "Zn 20 (4 O) 2.94 0.23 0.09", "O 116 (In2Zn2) 3.06 0.48 0.24", "O 93 (In2Zn) 3.20 -0.27 -0.14", "Zn 34 (4 O) 3.33 0.06 0.00", "O 131 (InZn4) 3.37 0.02 -0.06", "O 86 (InZn3) 3.37 0.24 0.15", "O 99 (Zn4) 3.40 0.33 0.11", "O 94 (InZn3) 3.51 -0.30 0.03", "Zn 54 (4 O) 3.64 -0.34 -0.11", "In 5 (4 O) 3.70 0.52 0.05", "O 78 (InZn3) 3.73 0.84 -0.07", "Zn 27 (4 O) 3.76 -0.10 0.20", "O 79 (In2Zn2) 3.83 0.14 0.09", "O 112 (InZn3) 3.93 -0.08 0.18", "Zn 68 (4 O, was 5 O) 3.95 0.02 0.09"]}, "initial-state_shifts_in_r²SCAN_of_the_cell's_80_O": {"mean_change_from_the_perfect_film_of_the_12_within_4_Å_eV": 0.16, "greatest_eV": {"here": 0.84, "at_the_same_sites_in_the_perfect_film": 0.92}, "number_over_+0.8_eV": {"here": 1, "at_the_same_sites_in_the_perfect_film": 1}}, "rough_addition_to_the_shifts_beside_the_defect_if_it_were_alone,_with_no_background_or_free_carriers,_as_a_point_charge_in_the_film's_calculated_static_permittivity_eV": 0.41, "mean_seconds_for_one_hole_on_16_vCPUs,_with_the_last_two_starting_from_r²SCAN's_orbitals": {"the start in PBEsol": 186, "r²SCAN": 273, "LAK": 396, "HSE06": 1580}, "run_times": ["r²SCAN ground state, with core levels and field gradients, in VASP, 2 runs (152 to 153 atoms): 422 to 463 s each on 16 vCPUs (AMD EPYC).", "single points with a core hole in r²SCAN, then LAK, then HSE06, in VASP, 2 runs (152 atoms): 2,226 to 2,647 s each on 16 vCPUs (Intel Xeon).", "LAK ground state, with core levels and field gradients, in VASP (152 atoms): 490 s on 16 vCPUs (AMD EPYC).", "HSE06 ground state, with core levels and field gradients, in VASP (152 atoms): 2,242 s on 16 vCPUs (AMD EPYC)."]}